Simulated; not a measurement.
{"formula": "Cs2TeI6", "space_group": "Fm-3m", "property": "relaxed structure and ground state", "method": {"name": "HSEsol", "program": "dft", "in_general": "The crystal is relaxed with density functional theory in a plane-wave PAW code, using HSEsol, a hybrid of PBEsol with a quarter of exact exchange at short range, with spin. DFT starts from a learned potential's guess (PET-MAD or PET-OMat) where that lies near the starting structure, and from the starting structure too where the guess goes far. A few collinear magnetic orders are tried wherever a moment survives, and the relaxation keeps the starting symmetry unless such an order lowers it. All this is at 0 K, for perfectly ordered crystals, without zero-point energy, spin–orbit coupling, a Hubbard U or long-range dispersion forces. Here r²SCAN relaxes each crystal first and searches its magnetic orders. HSEsol then relaxes it again on a coarser k-mesh, and its energy is corrected to the usual mesh by the change that r²SCAN shows between the two. In HSE06, where we tested it, that leaves an error of about 2 meV per atom in an insulator, and up to 20 in a metal. Where both functionals give a crystal no moments and a gap of over 0.15 eV, and r²SCAN shows that the coarser mesh displaces its structure, that is corrected in the same way.", "caveats": ["Spin–orbit coupling, which is left out, may narrow this gap. In our tests on 207 iodides, pooled over methods from PBE and r²SCAN to hybrids and G₀W₀, it took 0.2 eV off the gap in the median, and up to 0.5.", "HSEsol keeps HSE06's screening length, which HSE06's authors chose partly by its agreement with 13 solids' measured band gaps, and this crystal may have been among them."]}, "values": {"volume_Å3_per_atom": 43.77, "density_g_per_cm3": 4.87, "formation_energy_eV_per_atom": -0.896, "band_gap_eV": 1.8, "least_direct_gap_eV": 2.17, "magnetic_order": "none"}, "structure": {"cell": {"a": 11.636}, "sites": [["Cs", "8c", 0.25, 0.25, 0.25], ["Te", "4a", 0, 0, 0], ["I", "24e", 0.2502, 0, 0]], "relaxed_in": "HSEsol", "starting_structure": "a calculated one from the Materials Project", "before_relaxation": {"space_group": "Fm-3m", "cell": {"a": 11.865}, "sites": [["Cs", "8c", 0.25, 0.25, 0.25], ["Te", "4a", 0, 0, 0], ["I", "24e", 0.2493, 0, 0]]}}, "measured": ["Measured at an unlisted temperature: a = 11.700 Å (Manojlovic, Bulletin of the Institute of Nuclear Sciences Boris Kidrich 6, 149, 1956; COD 1534979). The relaxed volume is 1.6% smaller. Only the cell is compared, since that entry's coordinates are uncertain."], "notes_on_the_results": {"notes": ["Relaxed Cs₂TeI₆: space group Fm-3m, 9 atoms in the primitive cell, 43.77 Å³ per atom, 4.87 g/cm³", "Neighbours: Cs has 12 I at 4.11 Å [CsI₁₂ cuboctahedron]. Te has 6 I at 2.91 Å [TeI₆ octahedron]. I has 1 Te at 2.91 Å and 4 Cs at 4.11 Å.", "Formation energy: −0.896 eV per atom, from bcc Cs (space group Im-3m), trigonal Te (space group P3_121) and solid I₂ (space group Cmce).", "Magnetism: no moments.", "r²SCAN had relaxed the crystal to 46.86 Å³ per atom.", "Band gap (HSEsol): 1.80 eV, indirect, from W to L. The least direct gap is 2.17 eV, at L. Spin–orbit coupling, which is left out, may narrow this gap. In our tests on 207 iodides, pooled over methods from PBE and r²SCAN to hybrids and G₀W₀, it took 0.2 eV off the gap in the median, and up to 0.5. On this structure r²SCAN's gap is 1.54 eV, and its least direct gap is 1.88 eV."]}, "run_times": {"this_calculation": ["r²SCAN single point, 3 runs (9 atoms): from 6 s (16 k-points) to 9 s (5×5×5 k-mesh) on 4 vCPUs (Intel Xeon), summing to 24 s.", "r²SCAN relaxation, 2 runs (9 atoms): 25 s (5×5×5 k-mesh, 2 steps) and 27 s (3×3×3 k-mesh, 6 steps) on 4 vCPUs (Intel Xeon).", "HSEsol relaxation (9 atoms, 16 k-points, 5 steps): 90 s on 16 vCPUs (AMD EPYC).", "r²SCAN single point with band energies, 3 runs (9 atoms, 3×3×3 k-mesh): from 9 s (bands at 22 k-points) to 22 s (bands at 15 k-points) on 4 vCPUs (Intel Xeon), summing to 40 s.", "HSEsol single point with band energies (9 atoms, 3×3×3 k-mesh, bands at 2 k-points): 38 s on 16 vCPUs (Intel Xeon).", "Together these used 42 vCPU-minutes."]}}